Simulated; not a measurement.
{"material": "amorphous In₈₁Mg₁₉ oxide", "family": "amorphous oxide semiconductors", "design": {"base": "In", "second": "Mg", "second_percent": 19, "third": null, "third_percent": 0, "fourth": null, "fourth_percent": 0}, "nominal_atomic_percent": {"In": 33.68, "Mg": 7.9, "O": 58.42}, "method": "One cell of this glass, which learned potentials quenched from the melt and DFT then relaxed. One cell's values scatter about the glass's. Springs kept the hot anions from pairing. So fast a quench leaves more disorder than a real glass has, and the composition may really crystallise or unmix. VASP then calculated the cells in r²SCAN+rVV10 at one k-point, without spin. A cell counts as relaxed if no force is over 0.15 eV/Å. A learned potential proposes how the ions follow a strain or a field, and directions in which it slides are pinned. That can leave one cell's modulus a fifth too high. The moduli are Voigt's averages, an upper bound. Neighbours are counted within 1.32 times the cation's usual distance to its three nearest anions, and their means are over the cations. The mean bond length averages each kind of bond's median. The formation energy is from the elements' crystals and molecules, whose runs had their own cutoff and k-meshes, with no correction. The electrons' responses are plain r²SCAN's. ε∞ is from our DFT code, by perturbation theory on a 3×3×3 mesh, with the cells as VASP had relaxed them. The ions' part of κ is VASP's, with Born charges from a finite field at one k-point. The spectrum is VASP's, of independent electrons on a 3×3×3 mesh, with the empty bands raised by HSE06's shift. Tauc's line is fitted where α is 30,000 to 200,000 per cm, and no gap is given where it ends well below the cells' lowest transitions. The index is at 633 nm, from our DFT code's ε∞, with that spectrum's dispersion.", "check_against_measurements": {"summary": "Against measurements on dense films and bulk glasses of oxides and oxynitrides, this method's mean error, and its root-mean-square error in a change, were: density 1% low and 5% (45 cases); Young's modulus 18% low and 21% (29 cases); index 1% high and 3% (34 cases); dielectric constant κ 3% low and 37% (76 cases); Tauc gap 13% low and 23% (31 cases, and 1 with no value). Over amorphous materials of all sorts, they were 1% high and 2% for 50 bond lengths, and 1% high and 13% for 53 coordination numbers. No formation energy or thermal conductivity was compared. Those cases had ε∞ from VASP's finite field at one k-point, so the index and κ with our DFT code's ε∞ haven't been compared with measurements.", "properties": {"density": {"bar": "met", "least_change_taken_as_resolved": "12%"}, "Young's modulus": {"bar": "missed, with an error in a change of 21% (23% among films), against a bar of 11% and 64% for predicting no change", "least_change_taken_as_resolved": "26%"}, "refractive index": {"bar": "missed, with an error in a change of 4.1% among films, against a bar of 3.5% and 19% for predicting no change", "least_change_taken_as_resolved": "7%"}, "dielectric constant κ": {"bar": "missed, with an error in a change of 37% (45% among films), against a bar of 15% and 90% for predicting no change", "least_change_taken_as_resolved": "57%"}, "mean bond length": {"bar": "missed, with an error in a change of 2.7% among films, against a bar of 2% and 22% for predicting no change", "least_change_taken_as_resolved": "4%"}, "mean coordination number": {"bar": "missed, with an error in a change of 13% (15% among films), against a bar of 10% and 69% for predicting no change", "least_change_taken_as_resolved": "17%"}}}, "atoms_in_the_cell": {"In": 34, "Mg": 8, "O": 59}, "density_g_per_cm3": 6.318, "youngs_modulus_gpa": 109.84, "mean_coordination": 5.429, "mean_bond_length_angstrom": 2.134, "formation_energy_ev_per_atom": -1.953, "static_dielectric_constant": 15.582, "refractive_index": 2.134, "bulk_modulus_gpa": 109.411, "shear_modulus_gpa": 41.21, "electronic_dielectric_constant": 4.279, "hse06_gap_between_levels_at_gamma_ev": 2.262, "failures": [], "structure_from_the_learned_potential": {"cubic_cell_side_angstrom": 11.005, "positions_angstrom": {"In": [[3.875, 4.223, 2.65], [6.056, 4.188, 7.921], [5.494, 9.19, 4.126], [0.188, 3.911, 8.027], [3.016, 2.038, 8.276], [7.652, 3.631, 2.665], [9.339, 6.797, 3.706], [0.873, 7.763, 6.842], [8.653, 6.23, 8.03], [5.646, 9.864, 10.5], [10.165, 1.185, 3.621], [5.507, 0.799, 2.517], [3.252, 5.675, 7.709], [1.206, 4.519, 4.724], [4.847, 2.605, 5.473], [5.791, 2.164, 10.562], [2.874, 10.304, 5.801], [3.998, 7.265, 1.066], [8.847, 3.946, 10.589], [8.14, 0.851, 8.268], [8.654, 0.866, 0.732], [8.474, 9.17, 6.071], [2.659, 9.67, 2.243], [10.967, 0.443, 6.85], [6.429, 5.925, 10.767], [2.307, 1.536, 3.561], [9.151, 8.746, 9.52], [2.826, 1.542, 0.455], [8.704, 3.694, 5.906], [6.395, 5.915, 4.881], [5.513, 7.819, 7.489], [0.672, 6.664, 10.046], [0.155, 3.957, 1.692], [2.471, 9.492, 9.334]], "Mg": [[5.391, 10.808, 7.415], [1.32, 6.72, 2.369], [10.493, 9.157, 1.427], [7.48, 8.686, 1.48], [2.888, 4.607, 10.764], [3.156, 7.026, 4.762], [7.611, 1.138, 5.409], [0.251, 9.373, 4.396]], "O": [[0.903, 8.62, 2.638], [7.36, 5.315, 6.697], [9.298, 1.785, 6.766], [10.972, 5.553, 3.119], [9.223, 4.259, 8.482], [1.821, 4.801, 9.03], [9.528, 10.21, 8.032], [3.923, 0.941, 6.734], [9.811, 10.89, 2.059], [7.598, 8.075, 7.648], [7.721, 4.989, 1.114], [8.245, 5.11, 4.174], [4.682, 6.509, 5.99], [8.511, 2.367, 4.161], [3.692, 10.712, 3.75], [1.082, 2.138, 7.557], [9.441, 2.828, 1.48], [7.175, 10.733, 6.649], [4.578, 5.255, 0.826], [2.232, 7.507, 8.604], [7.16, 7.884, 4.629], [4.004, 8.001, 3.075], [3.308, 9.108, 0.306], [5.926, 7.898, 0.451], [1.689, 0.472, 1.828], [6.712, 3.92, 9.842], [8.199, 6.831, 9.969], [7.86, 9.923, 10.87], [10.614, 4.496, 6.089], [1.118, 0.291, 4.874], [3.985, 2.197, 2.264], [3.005, 3.201, 4.629], [4.687, 9.354, 8.723], [10.135, 7.928, 5.363], [3.863, 2.906, 10.061], [9.659, 10.621, 5.023], [5.911, 1.141, 4.476], [5.159, 6.079, 8.761], [1.936, 8.527, 5.17], [8.811, 1.849, 9.964], [0.521, 2.776, 3.525], [5.677, 4.212, 3.824], [2.616, 5.67, 3.432], [1.925, 5.987, 6.139], [6.904, 1.981, 1.386], [4.787, 9.315, 6.069], [4.121, 3.714, 7.282], [2.083, 3.497, 1.14], [9.113, 7.975, 2.103], [6.749, 2.714, 6.568], [6.176, 0.714, 9.08], [2.092, 6.399, 0.59], [2.445, 0.529, 9.663], [10.475, 7.166, 8.276], [10.685, 4.945, 10.872], [6.448, 9.956, 2.501], [1.425, 9.937, 7.421], [10.965, 8.632, 10.602], [4.809, 0.463, 0.489]]}}, "structure_relaxed_by_dft": {"cubic_cell_side_angstrom": 10.984, "positions_angstrom": {"In": [[3.869, 4.218, 2.655], [6.045, 4.175, 7.917], [5.515, 9.207, 4.147], [0.178, 3.898, 8.005], [3.015, 2.032, 8.274], [7.629, 3.63, 2.667], [9.308, 6.793, 3.684], [0.871, 7.752, 6.82], [8.632, 6.22, 7.996], [5.605, 9.83, 10.491], [10.148, 1.187, 3.587], [5.503, 0.804, 2.511], [3.244, 5.646, 7.68], [1.193, 4.521, 4.708], [4.851, 2.594, 5.466], [5.784, 2.156, 10.538], [2.868, 10.281, 5.806], [4.002, 7.245, 1.095], [8.825, 3.957, 10.569], [8.103, 0.86, 8.236], [8.626, 0.864, 0.709], [8.458, 9.148, 6.07], [2.671, 9.649, 2.266], [10.947, 0.446, 6.837], [6.416, 5.917, 10.75], [2.306, 1.538, 3.575], [9.141, 8.73, 9.496], [2.816, 1.535, 0.468], [8.679, 3.685, 5.89], [6.374, 5.914, 4.871], [5.479, 7.802, 7.506], [0.686, 6.636, 10.005], [0.155, 3.947, 1.685], [2.404, 9.461, 9.357]], "Mg": [[5.37, 10.779, 7.409], [1.302, 6.704, 2.34], [10.509, 9.156, 1.389], [7.485, 8.685, 1.474], [2.9, 4.595, 10.743], [3.16, 7.019, 4.748], [7.631, 1.102, 5.375], [0.233, 9.358, 4.377]], "O": [[0.908, 8.6, 2.628], [7.324, 5.304, 6.68], [9.286, 1.773, 6.738], [10.941, 5.544, 3.112], [9.193, 4.249, 8.459], [1.82, 4.77, 9.009], [9.5, 10.187, 8.0], [3.913, 0.94, 6.721], [9.802, 10.87, 2.021], [7.565, 8.057, 7.637], [7.702, 4.993, 1.13], [8.223, 5.107, 4.167], [4.667, 6.49, 5.991], [8.498, 2.366, 4.143], [3.698, 10.705, 3.764], [1.084, 2.131, 7.543], [9.424, 2.815, 1.468], [7.147, 10.7, 6.627], [4.585, 5.235, 0.838], [2.235, 7.48, 8.578], [7.167, 7.871, 4.609], [4.042, 7.989, 3.095], [3.315, 9.088, 0.323], [5.924, 7.883, 0.467], [1.687, 0.465, 1.849], [6.7, 3.919, 9.836], [8.189, 6.807, 9.947], [7.844, 9.906, 10.835], [10.586, 4.493, 6.075], [1.098, 0.285, 4.872], [3.978, 2.195, 2.272], [3.001, 3.21, 4.633], [4.644, 9.337, 8.718], [10.111, 7.911, 5.355], [3.865, 2.904, 10.047], [9.596, 10.6, 4.971], [5.916, 1.126, 4.471], [5.14, 6.063, 8.768], [1.933, 8.517, 5.143], [8.766, 1.858, 9.927], [0.526, 2.776, 3.522], [5.667, 4.197, 3.834], [2.609, 5.677, 3.407], [1.916, 5.978, 6.116], [6.892, 1.987, 1.382], [4.772, 9.286, 6.074], [4.115, 3.698, 7.269], [2.08, 3.488, 1.134], [9.129, 7.961, 2.061], [6.748, 2.686, 6.579], [6.144, 0.708, 9.06], [2.104, 6.383, 0.576], [2.426, 0.526, 9.662], [10.452, 7.153, 8.256], [10.664, 4.952, 10.854], [6.464, 9.95, 2.506], [1.409, 9.913, 7.417], [0.024, 8.65, 10.539], [4.796, 0.458, 0.501]]}}, "run_times": ["melt and quench on the learned potential PET-MAD-S 1.6, 6 runs (101 atoms): 5,435 to 9,519 s each on 4 vCPUs (Intel Xeon).", "r²SCAN response to a field in our DFT code, 4 runs (101 atoms): 26 to 29 s each on one H100."]}